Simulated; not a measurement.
{"formula": "IrZn5", "space_group": "Cmmm", "property": "optical response and colour of a metal", "method": {"name": "r²SCAN", "program": "dft", "known_error": "In our tests on 21 metals, its reflectance near 633 nm missed the measured one by 4 percentage points in the median, but by 19 to 28 in copper, TiN and AuAl₂, and in an earlier test by 38 in VN."}, "notes": ["The spectrum is that of independent particles, without local fields or spin–orbit coupling. The free electrons' damping isn't calculated, but taken as 0.1 eV. The transitions between bands are smeared by 0.1 eV, and their lifetimes, which would smooth peaks and dips, are left out.", "A reflectance is a flat surface's at normal incidence, and the colour is that of its mirror reflection in daylight. They and ε are means over polarisations. The film is free-standing and has that mean ε, and the sunlight is AM1.5G. The sphere is far smaller than the wavelength, and a value for a range is a mean over photon energy. The dip is the lowest clear local minimum from 390 to 750 nm, and its place is only rough.", "The lowest plasmon is taken as the first energy at which ε₁ rises through zero with an ε₂ under 2, or under 5 if that zero is sharp. The strongest peak of energy loss can lie far higher. Over 8 eV ε₁ often grazes zero, so the plasmon can be many eV wide, and another zero could have counted. Its energy hasn't been tested against measurement."], "structure": {"cell": {"a": 3.802, "b": 11.584, "c": 3.747}, "sites": [["Ir", "2a", 0, 0, 0], ["Zn", "2c", 0.5, 0, 0.5], ["Zn", "4i", 0, 0.3374, 0], ["Zn", "4j", 0, 0.1662, 0.5]], "relaxed_in": "r²SCAN", "starting_structure": "a calculated one from the Alexandria database"}, "values": {"unscreened_plasma_energy_of_free_electrons_eV": 6.4, "least_unscreened_plasma_energy_over_polarisations_eV": 5.73, "polarisation_of_plasmon_and_onset": "along a", "lowest_plasmon_eV": 15.07, "interband_onset_eV": null, "reflectance_percent": {"450 nm": 53, "550 nm": 55, "633 nm": 59, "650 nm": 60}, "permittivity_at_633_nm": {"ε1": -3.8, "ε2": 18}, "dip_in_reflectance": {"wavelength_nm": 410, "reflectance_percent": 48}, "interband_ε2": {"0.5 eV": 32, "0.75 eV": 38, "1 eV": 47, "1.25 eV": 32, "1.5 eV": 18, "2 eV": 18, "3 eV": 13, "5 eV": 8.9}, "plasmonic_quality_−ε1/ε2_at_633_nm": 0.21, "colour_CIELAB": {"L*": 79, "a*": 1, "b*": 3, "C*": 4}, "sunlight_absorbed_by_an_opaque_piece_percent": 34, "daylight_through_a_10_nm_film_percent": 25, "width_of_hyperbolic_range_eV": 0.0, "absorption_of_a_small_sphere_in_water_um2_per_um3": {"400 to 700 nm": 17, "700 to 1350 nm": 4.1}, "mean_interband_ε2_from_800_to_2500_nm": 35}, "ground_state": {"method": "r²SCAN", "program": "dft", "energy_above_hull_meV_per_atom": 67, "magnetic_order": "none"}, "notes_on_the_results": {"notes": ["The free electrons' plasma energy is 6.40 eV (7.4 along a, 5.7 along b and 6.0 along c). The plasmon is given for light polarised along a, where the crystal conducts best. That polarisation's ε₁ first rises through zero at 2.83 eV, but with an ε₂ of 11 that is too damped to count as a plasmon. The lowest zero that is sharp, or has little loss, is the plasmon at 15.07 eV.", "Up to 8 eV, the mean ε₂ of the transitions between bands has a local peak of 48 at 1.0 eV. For light polarised along a, the ε₂ of the transitions between bands is already over 1 at 0.3 eV, the lowest energy that is looked at, so no onset is given. A clear window, in which it stays under 1 just above the plasmon, is looked for only where the plasmon lies under 5 eV.", "At 633 nm, by axis, ε is −8.7 + 10i along a, −0.91 + 19i along b and −2.0 + 25i along c. Depending on the polarisation, it reflects 65% along a, 54% along b and 58% along c, a contrast of 11 points.", "The absorption of a small sphere of it in water has no strong, clear peak between 0.5 and 5 eV, but rises to 60 μm² per μm³ by 5 eV. The sphere's plasmon needs ε₁ near −3.5 and a small ε₂.", "From 2.84 eV to 3.67 eV, ε₁ is negative for one polarisation and positive for another. But to count as hyperbolic it has to be larger in size than ε₂ in both, and no such range is 0.05 eV wide. Within that stretch it comes nearest at 3.08 eV, where ε is 2.3 + 13i along a, −0.25 + 16i along b and −2.9 + 14i along c."]}, "run_times": {"this_property": ["r²SCAN single point with independent-particle optics (6 atoms, 756 k-points, 378-point k-mesh for the optics, 72 bands, k·p interpolation between the k-points): 50 s on 4 vCPUs (Intel Xeon)."]}}